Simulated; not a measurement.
{"formula": "TiCoIrGa", "space_group": "F-43m", "property": "relaxed structure and formation energy", "method": {"name": "r²SCAN", "program": "dft", "known_error": "On magnetic metals in our tests, it missed measured formation enthalpies by 0.08 eV per atom and volumes by 2% on average. Its competing phases and elements may have used any of our builds. Put on one zero, their energies agreed within 0.13 meV per atom in nine of ten, but about one magnetic run in fifty ended in another state."}, "notes": ["A learned potential took the relaxation's first steps, and DFT finished it. No distortion of lower symmetry was looked for, except any that an order of spins or orbitals brings, so the crystal may be unstable against one.", "The values with spin–orbit coupling rest on a further run, with no atom moved and the spins started along c. All the others leave it out.", "The hull is built from a list of measured and predicted phases of these elements, in the same method. Most of those were relaxed by a learned potential and then loosely by DFT, which in a few left the potential's cell as it was.", "In our tests the cohesive energies of 22 transition metals missed by 0.4 eV per atom on average, and a compound carries its elements' errors in proportion.", "The states at the Fermi level are averaged over about 0.1 eV.", "Our list of phases has no other structure of this formula, so none was compared.", "r²SCAN puts the magnetic metals Cr, Fe and Co too low in energy beside many of their compounds, so one that has been made can seem unstable, most of all where that element is among its competing phases. In our tests, the formation energies of CoSb, Co₂P, Zr₂Co, HfCo₂, FeGe, FeSi and Cr₃Si lay about 0.1 to 0.2 eV per atom above measured ones, but those of Pt's alloys with Cr or Fe (CrPt₃, FePt, FePt₃ and Fe₃Pt) lay about as far below.", "r²SCAN can give a metal moments that are too large, or that the real one lacks, and can choose the wrong order."], "structure": {"cell": {"a": 6.001}, "sites": [["Ti", "4a", 0, 0, 0], ["Co", "4c", 0.25, 0.25, 0.25], ["Ir", "4d", 0.75, 0.75, 0.75], ["Ga", "4b", 0.5, 0.5, 0.5]], "relaxed_in": "r²SCAN", "before_relaxation": {"source": "a calculated one from the Open Quantum Materials Database", "space_group": "F-43m", "cell": {"a": 6.021}, "sites": [["Ti", "4a", 0, 0, 0], ["Co", "4c", 0.25, 0.25, 0.25], ["Ir", "4d", 0.75, 0.75, 0.75], ["Ga", "4b", 0.5, 0.5, 0.5]]}}, "values": {"formation_energy_eV_per_atom": -0.725, "energy_above_hull_meV_per_atom": 0, "cohesive_energy_eV_per_atom": 5.57, "band_gap_eV": 0.0, "states_at_fermi_level_per_eV_per_atom": 0.3, "unenhanced_sommerfeld_coefficient_mJ_per_K2_per_mol_of_atoms": 0.72, "density_g_per_cm3": 11.33, "volume_Å3_per_atom": 13.51, "magnetic_order": "antiferromagnetic", "kind_of_order_is_decided_in_this_method": true, "net_moment_μB_per_formula_unit": 0.0, "formation_energy_with_spin_orbit_eV_per_atom": -0.717, "band_gap_with_spin_orbit_eV": 0.0, "states_at_fermi_level_with_spin_orbit_per_eV_per_atom": 0.3, "dimensions_of_bonding": 3, "is_polar": false, "nearest_neighbours_Å": {"Co–Ga": 2.6, "Ti–Co": 2.6, "Ti–Ir": 2.6}, "neighbours": {"Ti": "4 Co at 2.60 Å, 4 Ir at 2.60 Å and 6 Ga at 3.00 Å", "Co": "4 Ti at 2.60 Å, 4 Ga at 2.60 Å and 6 Ir at 3.00 Å", "Ir": "4 Ti at 2.60 Å, 4 Ga at 2.60 Å and 6 Co at 3.00 Å", "Ga": "4 Co at 2.60 Å, 4 Ir at 2.60 Å and 6 Ti at 3.00 Å"}, "lowest_mixture_of_other_formulas": [{"formula": "Co2TiGa", "space_group": "Fm-3m", "share_of_atoms": 0.5, "formation_energy_eV_per_atom": -0.509, "structure_is_from": "the Materials Project"}, {"formula": "Ir2TiGa", "space_group": "I4/mmm", "share_of_atoms": 0.5, "formation_energy_eV_per_atom": -0.874, "structure_is_from": "OQMD"}], "energy_above_that_mixture_meV_per_atom": -34}, "notes_on_the_results": {"notes": ["The formation energy is relative to ω-Ti (lower in r²SCAN than its usual form), ferromagnetic fcc Co (lower in r²SCAN than its usual form), fcc Ir and α-Ga."]}, "run_times": {"relaxation_and_ground_state": ["The learned potential PET-OMat, first guess at the structure, which DFT may not use (4 atoms): 8 s on 4 vCPUs (AMD EPYC).", "r²SCAN single point, 8 runs: from 5 s (4 atoms, 9×9×9 k-mesh, light settings) to 36 s (8 atoms, 768 k-points, spin-polarised) on 4 vCPUs (AMD EPYC), summing to 2.4 min.", "r²SCAN single point (16 atoms, 432 k-points, spin-polarised): 17 s on 16 vCPUs (AMD EPYC).", "r²SCAN relaxation (4 atoms, 9×9×9 k-mesh, spin-polarised, 4 steps): 10 s on 4 vCPUs (AMD EPYC).", "r²SCAN relaxation, 2 runs (spin-polarised): 11 s (4 atoms, 16×16×16 k-mesh, 4 steps) and 31 s (16 atoms, 200 k-points, 5 steps) on 16 vCPUs (AMD EPYC).", "r²SCAN single point with band energies (8 atoms, 768 k-points, bands at 207 k-points, spin-polarised): 25 s on 16 vCPUs (AMD EPYC).", "r²SCAN single point with density of states (8 atoms, 245 k-points, 1,960-point k-mesh for the density of states, spin-polarised): 16 s on 16 vCPUs (AMD EPYC).", "r²SCAN+SOC single point with density of states (8 atoms, 245 k-points, 1,960-point k-mesh for the density of states): 28 s on 16 vCPUs (AMD EPYC).", "Together these used 45 vCPU-minutes."]}}